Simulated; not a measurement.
{"formula": "NiCrO(PO4)", "space_group": "C2/c", "property": "lattice thermal conductivity", "of": {"temperature_K": 300}, "method": {"name": "the phonons' Boltzmann equation with three-phonon, four-phonon and isotope scattering but none by spins, and wave-like tunnelling between branches, on forces from r²SCAN+U", "program": "The DFT code, phono3py 4.13 and FourPhonon 1.3, with our own scripts for the force constants", "known_error": "In our test of r²SCAN near 300 K on 44 crystals that are bonded in three dimensions, it lay typically 13% above single crystals' measured values and 50% above polycrystals', and one in ten was off by a factor of 2. None of those was a metal or a magnet, or held hydrogen."}, "notes": ["The conductivity is a mean over directions, for the perfect lattice as it is at 0 K, whether or not that survives to this temperature.", "The force constants were fitted to the forces in 86 randomly displaced supercells, with Born charges found by perturbation theory with PBEsol+U, on the crystal as relaxed in that, with a U of 2.8 eV on Cr and 6.2 eV on Ni.", "The forces are those of the ferrimagnetic state that was calculated, at 0 K. Heat that the spins carry is left out, and so is their scattering of phonons. That scattering would lower the lattice's part, above all where the spins are disordered. In our test at 300 K, MnF₂, MnO and MnTe, and NiO and Fe₂O₃ with a U, came out at 0.7 to 1.4 times their measured conductivities, but Cr₂O₃ at 3.4 times.", "The strongest bonds set the cubic forces' share, which says little of a loosely held atom.", "The carriers' medians are weighted by the heat that each mode carries, and that of the free path needn't be the product of the other two. These medians follow whichever modes still carry the heat, so more scattering can raise them.", "Branches are counted from the lowest at each wavevector.", "The phonons' mesh has 350 wavevectors, and a listed mode's share of the heat is that of all its equivalent wavevectors together. The modes nearest Γ also stand for the longer waves that the mesh misses, so their shares, and those of the lowest frequencies, depend on the mesh.", "Tunnelling between branches is in the conductivity, and is left out of the shares of the heat and of the medians.", "The crystal is taken as perfectly ordered, and any mixing of its elements on one kind of site, as in a solid solution, would usually lower the conductivity, and greatly if their masses differ widely.", "An element's sites are numbered in the order in which the structure lists them.", "The heat capacity and the diffusivity too are the vibrations' alone.", "Wavevectors q are in the reciprocal axes of the conventional cell.", "The remaining notes are on the crystal's structure and ground state.", "In our tests on oxides, the gap in r²SCAN with a U missed measured ones by 0.5 eV on average, and was about as often too wide as too narrow.", "r²SCAN+U can choose the wrong magnetic order, or give one to a crystal that really has none."], "caution": "The crystal's structure or ground state is in some doubt; see the notes after the results.", "structure": {"cell": {"a": 7.515, "b": 7.532, "c": 7.095, "beta": 121.72}, "sites": [["Ni", "4a", 0, 0, 0], ["Cr", "4c", 0.25, 0.25, 0], ["P", "4e", 0, 0.3778, 0.25], ["O", "4e", 0, 0.8623, 0.25], ["O", "8f", 0.0672, 0.2552, 0.1259], ["O", "8f", 0.1874, 0.4977, 0.4005]], "relaxed_in": "r²SCAN+U (U = 2.4 eV on Ni and 1 eV on Cr)", "starting_structure": "a calculated one from the Materials Project"}, "values": {"conductivity_W_per_m_K": 13, "conductivity_by_axis_W_per_m_K": {"a": 15, "b": 15, "c": 11}, "principal_conductivities_W_per_m_K": [10, 15, 15], "isotopically_pure_conductivity_W_per_m_K": 13, "conductivity_in_100_nm_grains_W_per_m_K": 8.3, "conductivity_by_axis_within_one_100_nm_grain_W_per_m_K": {"a": 10, "b": 9.2, "c": 7.0}, "frequency_below_which_heat_is_carried_in_100_nm_grains_cm-1": {"50%": 128, "90%": 267}, "percent_of_heat_by_the_lowest_three_branches_in_100_nm_grains": 58, "lattice_thermal_diffusivity_mm2_per_s": 5.2, "isochoric_heat_capacity_MJ_per_m3_K": 2.59, "heat_carriers": {"median_free_path_nm": 41, "median_speed_km_per_s": 4.1, "median_lifetime_ps": 11, "percent_of_heat_capacity_that_carries_half_the_heat": 1.1}, "frequency_below_which_heat_is_carried_cm-1": {"50%": 94, "90%": 226}, "percent_of_heat_by_frequency_cm-1": {"0 to 50": 16, "50 to 100": 38, "100 to 150": 21, "150 to 200": 12, "200 to 250": 6, "250 to 300": 3, "over 300": 5}, "percent_of_heat_by_branch": {"1": 23, "2": 34, "3": 15, "4": 4, "5": 4, "6": 3, "7 to 48": 17}, "modes_that_carry_the_most_heat": [{"branch": 2, "at": "q = (0, 1/5, 0)", "equivalent_wavevectors": 2, "frequency_cm-1": 44, "speed_km_per_s": 4.9, "lifetime_ps": 110, "percent_of_heat": 5.5}, {"branch": 2, "at": "q = (1/5, 0, −1/7)", "equivalent_wavevectors": 2, "frequency_cm-1": 44, "speed_km_per_s": 4.8, "lifetime_ps": 71, "percent_of_heat": 3.3}, {"branch": 3, "at": "q = (0, 0, 1/7)", "equivalent_wavevectors": 2, "frequency_cm-1": 58, "speed_km_per_s": 7.1, "lifetime_ps": 36, "percent_of_heat": 3.0}, {"branch": 2, "at": "q = (1/5, 0, 0)", "equivalent_wavevectors": 2, "frequency_cm-1": 52, "speed_km_per_s": 4.9, "lifetime_ps": 57, "percent_of_heat": 2.6}, {"branch": 2, "at": "q = (0, 1/5, 1/7)", "equivalent_wavevectors": 4, "frequency_cm-1": 60, "speed_km_per_s": 4.9, "lifetime_ps": 32, "percent_of_heat": 2.6}, {"branch": 2, "at": "q = (0, 0, 1/7)", "equivalent_wavevectors": 2, "frequency_cm-1": 40, "speed_km_per_s": 5.0, "lifetime_ps": 51, "percent_of_heat": 2.2}, {"branch": 1, "at": "q = (0, 1/5, 1/7)", "equivalent_wavevectors": 4, "frequency_cm-1": 51, "speed_km_per_s": 4.2, "lifetime_ps": 33, "percent_of_heat": 1.9}, {"branch": 1, "at": "q = (0, 1/5, 0)", "equivalent_wavevectors": 2, "frequency_cm-1": 43, "speed_km_per_s": 4.8, "lifetime_ps": 36, "percent_of_heat": 1.7}], "heat_capacity_weighted_anharmonic_linewidth_percent_of_frequency": 1.2, "cubic_forces_at_classical_thermal_displacements_percent_of_harmonic": 13, "four_phonon_percent_of_heat_carrying_phonons_scattering": 9, "tunnelling_percent_of_conductivity": 3}, "ground_state": {"method": "r²SCAN+U", "program": "dft", "energy_above_hull_meV_per_atom": 0, "magnetic_order": "ferrimagnetic"}, "notes_on_the_results": {"notes": ["The direction of the lowest principal value lies 1° from the normal to a and b.", "The conductivity would be 11% higher without four-phonon scattering, and unchanged in the relaxation-time approximation.", "Our own correction for the longest sound waves, which phono3py's mesh samples poorly, gives 16% of the conductivity.", "The grains' walls are taken to scatter every phonon. The conductivity in grains includes 0.44 W/(m K) of tunnelling, which was calculated again with the walls' scattering added to the modes' widths. The values by axis within one grain include tunnelling.", "Tunnelling isn't calculated again for the mean values without four-phonon scattering and with one isotope of each element, but is held at 0.44 W/(m K).", "By the fitted force constants, the lowest optical mode at Γ is 125 cm⁻¹, with 95% of its kinetic energy on O (48% on O3 and 46% on O2); and the lowest mode of the waves that double the cell, at q = (1/2, 1/2, 0), is 100 cm⁻¹, with 58% of its kinetic energy on O (33% on O3 and 24% on O2) and 32% on Ni. A mode can be low because its atoms are heavy, so these shares needn't show which atom is held most loosely.", "A separate calculation of its harmonic spectrum, by frozen waves, found no imaginary mode at its own wavevectors.", "The remaining notes are on the crystal's structure and ground state.", "In rougher runs, whose k-points may differ, another magnetic order lies only 1.0 meV per Ni or Cr atom above the one that is given, and has a gap in r²SCAN+U that is about 0.5 eV wider."]}, "run_times": {"this_property": ["Drawing of randomly displaced supercells: 3 s on 4 vCPUs (AMD EPYC).", "r²SCAN+U single point, 86 runs (spin-polarised): from 10 s (48 atoms, 9 k-points) to 61 s (80 atoms, 12 k-points) on 16 vCPUs (AMD EPYC), summing to 35 min.", "r²SCAN+U single point, 4 runs (48 atoms, 4 k-points, spin-polarised): 24 to 34 s each on 4 vCPUs (AMD EPYC), summing to 1.9 min.", "PBEsol+U single point (16 atoms, 60 k-points, spin-polarised): 14 s on 4 vCPUs (AMD EPYC).", "PBEsol+U single point (16 atoms, 243 k-points, spin-polarised): 12 s on 16 vCPUs (AMD EPYC).", "PBEsol+U relaxation (16 atoms, 60 k-points, spin-polarised, 5 steps): 12 s on 16 vCPUs (AMD EPYC).", "PBEsol+U single point with band energies, 2 runs (16 atoms, 243 k-points, spin-polarised): 9 s (bands at 5 k-points) and 15 s (bands at 127 k-points) on 16 vCPUs (AMD EPYC).", "PBEsol+U DFPT permittivity and Born charges with their ground state (16 atoms, 100 k-points, further k-points of its own for the field's response, spin-polarised): 35 s on 16 vCPUs (AMD EPYC).", "phono3py and FourPhonon, phonon Boltzmann transport with three-phonon scattering and randomly sampled four-phonon processes, after a fit of force constants to given forces (16 atoms, 350 three-phonon q-points): 5.2 min on 16 vCPUs (AMD EPYC).", "Together these used 11 vCPU-hours."]}}